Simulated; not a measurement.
{"stack_from_the_bottom_up": "W(110) | one sheet of 2H-TaS2 | W(110)", "subject": "The electrical resistance and the adhesion of a thin crystalline layer between two conductors, as at the floor of a via in a chip's wiring.", "series": ["Conductors on both sides of one sheet of 2H-TaS2 (what changes is the conductor, and with it the match of the lattices)", "Liners between two crystals of W(110) (what changes is the liner, which is one sheet, a film of about 1 nm, or a few such films)"], "method": {"structure": "Plane-wave PAW r²SCAN+rVV10 in our DFT code, at 0 K, with a smooth cutoff centred on 450 eV and no spin–orbit coupling. The slab has 134 atoms and 77 Å², with vacuum beyond it and a dipole correction. Its crystals share one plane lattice, at which each bulk was relaxed along the normal. Each lead's outer planes keep that bulk's spacing, and the upper ones move as one block. The rest was relaxed with 12 k-points in the plane and 0.2 eV of Gaussian smearing, without spin.", "search": "The learned potentials PET-MAD-XS and PET-MAD proposed forms, in 360 relaxations and short anneals. Those varied each crystal's translation and twin, and the number of each lead's atoms at its face (by whole formula units), which come from or go to its bulk. 2 of 2 independent searches ended within 0.01 J/m² of PET-MAD's lowest. r²SCAN+rVV10 relaxed 4 forms, and the lowest that kept both leads' crystals whole is given. The faces, their terminations and orientation, and the repeat were chosen, and not searched. The interfaces were kept sharp, so mixing and reaction weren't tried.", "resistance": "Landauer transmission at zero bias between two semi-infinite perfect crystals, from plane-wave PAW DFT in our DFT code, in r²SCAN, PBEsol, LAK (the meta-GGA of Lebeda, Aschebrock and Kümmel) and PBEsol+SOC (with spin–orbit coupling), all on one structure. The junction's potential comes from a slab of 244 atoms, with about 15 Å or more of each crystal, k-points that span 38 Å or more, a Gaussian smearing of 0.1 eV and no search for lower electronic states. Each crystal's potential comes from a bulk run of its own. The plane waves fade out smoothly around 330 eV in r²SCAN, 330 eV in PBEsol, 570 eV in LAK and 330 eV in PBEsol+SOC. The conductance per area, G, is averaged over the electrons' energies at 300 K, with the atoms at rest, and is summed over 697 inequivalent k-points in r²SCAN, which the program refined. With G₁ and G₂ the perfect crystals' ballistic conductances, the specific resistance is 1/G − (1/G₁ + 1/G₂)/2, a formula that takes the arriving electrons' directions to be randomised. 1 fΩ m² is 10⁻¹⁵ Ω m².", "adhesion": "The work of adhesion parts two materials. A bare lead is left with a perfect, pure face, for which any atoms come from or go to its bulk, and a film stays on its other side. The stack has the same layers from both ends, so only its upper side was parted. Each half keeps the stack's plane lattice, and was shaken and relaxed by r²SCAN+rVV10, with no search for reconstructions. The energies are single points with 22 k-points and 0.15 eV of smearing, extrapolated to none, each with a search for lower electronic states, which tries other magnetic orders in r²SCAN+rVV10 only. rev-vdW-DF2 and vdW-DF-cx use r²SCAN+rVV10's structures, scaled evenly to their own mean volume of the two leads."}, "checks_and_errors": {"resistance": "This method missed its lab check. On sharp joins of 27 pairs of elemental metals, the main method differed from the resistances measured in cold, mostly sputtered multilayers by a factor of 1.8 on average, with 16 too high, and several off by over threefold. A magnet counted by a quarter of the sum of its two spins' resistances. Without the 4 pairs that mix most in those samples the mean factor was 1.6. Where two pairs' measurements differ by over 75%, it ordered them rightly 83% of the time. Through a layer of h-BN it was many orders of magnitude under the one measurement, whose transferred sheet may not have been in clean contact. We found no usable measurement for a conducting liner, a residue or a compound's join. As a second code, SIESTA with TBtrans repeated 88 of our smaller junctions in PBEsol, on the same structures and by the same formula. Of those, 53 had a liner or residue, and 81 were drawn at random. It gave no result on 2 more. It hadn't finished 2 more. Our DFT code's whole resistance differed from SIESTA's by a median 1.9%, and by at most 17%.", "adhesion": "Works of adhesion missed our lab check, on 12 similar pairs, nearly all with Cu. Clean cells at 0 K differed from the measurements, most of which were made hot, by 99% of their size on average (10 too high).", "our_tests_of_these_stacks": "In 12 stacks, longer leads with refined k-points moved the resistance by under 4%, but by 9% through graphene. In eight, denser k-points moved the work by under 1%. Relaxing 4 Å more of each lead moved the work by up to 3%, and the resistance by up to 4% in six joins and by 5, 9 and 21% through three crystalline films. In 11 such stacks drawn at random, a search of twice the effort from another seed found a form over 0.01 J/m² lower once, by 0.08 J/m². The match matters more: Mo(001) | TiN(001) | Mo(001) had about three times the resistance and twice the adhesion with Mo[100] along TiN[110], atom for atom, as with their cube axes aligned, at 8:9 cells.", "limits": "The film has no vacancies or grain boundaries, and its atoms are at rest, so it lacks a real film's own resistivity, and its resistance needn't rise with its thickness. A real liner is often amorphous, off its formula or oxidised. A small repeat has no widely spaced misfit dislocations, and fixes the crystals' orientation and strain."}, "layers_in_r²SCAN+rVV10": {"lower W": {"crystal": "bcc", "surface_cells": 11, "principal_strains_in_the_plane_percent": [1.2, -2.0], "strain_along_the_normal_percent": 0.3}, "2H-TaS2": {"crystal": "2H", "surface_cells": 8, "principal_strains_in_the_plane_percent": [2.0, -1.2], "height_from_its_lowest_atom_to_its_highest_A": 3.53, "mean_and_largest_distance_of_an_atom_from_its_crystal's_site_A": [0.17, 0.28], "least_angle_between_its_closest_rows_and_those_of_the_crystal_below_deg": 11}, "upper W": {"crystal": "bcc", "surface_cells": 11, "principal_strains_in_the_plane_percent": [1.2, -2.0], "strain_along_the_normal_percent": 0.3, "least_angle_between_its_closest_rows_and_those_of_the_crystal_below_deg": 11}, "atoms_added_to_the_lower_and_the_upper_lead's_perfect_face": [0, 0]}, "resistance": {"by_method": {"r²SCAN": {"specific_resistance_fOhm_m2": 8.53, "conductance_per_fOhm_m2": 0.1027, "perfect_crystal's_ballistic_conductance_per_fOhm_m2": 0.824, "percent_of_channels_reflected": 87.5, "program's_estimate_of_the_k_sum's_error_in_the_conductance_percent": 0.9}, "PBEsol": {"specific_resistance_fOhm_m2": 6.75, "conductance_per_fOhm_m2": 0.1273, "perfect_crystal's_ballistic_conductance_per_fOhm_m2": 0.909, "percent_of_channels_reflected": 86.0, "program's_estimate_of_the_k_sum's_error_in_the_conductance_percent": 0.9}, "LAK": {"specific_resistance_fOhm_m2": 10.0, "conductance_per_fOhm_m2": 0.08754, "perfect_crystal's_ballistic_conductance_per_fOhm_m2": 0.719, "percent_of_channels_reflected": 87.8, "program's_estimate_of_the_k_sum's_error_in_the_conductance_percent": 0.9}, "PBEsol+SOC": {"specific_resistance_fOhm_m2": 7.87, "conductance_per_fOhm_m2": 0.1092, "perfect_crystal's_ballistic_conductance_per_fOhm_m2": 0.774, "percent_of_channels_reflected": 85.9, "program's_estimate_of_the_k_sum's_error_in_the_conductance_percent": 0.9}}, "range_across_methods_as_percent_of_their_mean": 39.5, "what_it_adds_to_a_via_of_10_by_10_nm_in_r²SCAN_ohm": 85.3}, "adhesion": {"2H-TaS2 | upper W": {"work_of_adhesion_J_m2": {"r²SCAN+rVV10": 2.02, "rev-vdW-DF2": 1.82, "vdW-DF-cx": 2.03}, "work_functions_of_the_parted_faces_in_r²SCAN+rVV10_eV": {"lower half": 5.71, "upper half": 4.98}}}, "with_copper_for_comparison": {"Cu(111) | one sheet of 2H-TaS2 | Cu(111)": {"specific_resistance_fOhm_m2": {"r²SCAN": 7.7, "PBEsol": 6.05, "LAK": 9.06}, "work_of_adhesion_J_m2": {"r²SCAN+rVV10": 1.54, "rev-vdW-DF2": 1.23, "vdW-DF-cx": 1.44}}}, "bonds_and_charges_in_r²SCAN+rVV10": {"lower W | 2H-TaS2": {"spacing_of_the_two_first_layers_A": 2.29, "their_ranges_of_heights_A": [0.09, 0.36], "pairs_of_the_two_materials": {"W-S": {"shortest_A": 2.42, "within_3.0_A": {"per_nm2": 18.1, "mean_A": 2.61}}, "W-Ta": {"shortest_A": 3.72}}, "atoms_at_the_interface": {"lower W": {"W": {"atoms": 11, "mean_bader_charge_e": 0.19}}, "2H-TaS2": {"S": {"atoms": 8, "mean_bader_charge_e": -1.12}}}}, "2H-TaS2 | upper W": {"spacing_of_the_two_first_layers_A": 2.29, "their_ranges_of_heights_A": [0.36, 0.09], "pairs_of_the_two_materials": {"S-W": {"shortest_A": 2.42, "within_3.0_A": {"per_nm2": 18.1, "mean_A": 2.61}}, "Ta-W": {"shortest_A": 3.72}}, "atoms_at_the_interface": {"2H-TaS2": {"S": {"atoms": 8, "mean_bader_charge_e": -1.12}}, "upper W": {"W": {"atoms": 11, "mean_bader_charge_e": 0.19}}}}, "the leads' deeper relaxed planes": {"lower W": {"W": {"atoms": 22, "mean_bader_charge_e": 0.03}}, "upper W": {"W": {"atoms": 22, "mean_bader_charge_e": 0.03}}}, "net_bader_charge_e_per_nm2": {"lower W": 3.4, "2H-TaS2": -6.9, "upper W": 3.4}}, "structure": {"about": "The relaxed slab. Its first 22 atoms and its next 22 are perfect crystal, which the lower and the upper lead continue.", "cell_A": [[6.7688, 0.0, 0.0], [-0.1813, 11.3983, 0.0], [0.0, 0.0, 39.0]], "atoms_A": [["W", 1.148, 5.181, 8.743], ["W", 3.626, 4.145, 8.743], ["W", 6.104, 3.109, 8.743], ["W", 1.813, 2.072, 8.743], ["W", 4.291, 1.036, 8.743], ["W", 0.0, 0.0, 8.743], ["W", 2.297, 10.362, 8.743], ["W", 4.774, 9.326, 8.743], ["W", 0.483, 8.29, 8.743], ["W", 2.961, 7.253, 8.743], ["W", 5.439, 6.217, 8.743], ["W", 1.481, 3.627, 6.5], ["W", 3.959, 2.591, 6.5], ["W", 6.436, 1.554, 6.5], ["W", 2.145, 0.518, 6.5], ["W", 4.442, 10.88, 6.5], ["W", 0.151, 9.844, 6.5], ["W", 2.629, 8.808, 6.5], ["W", 5.107, 7.772, 6.5], ["W", 0.816, 6.735, 6.5], ["W", 3.294, 5.699, 6.5], ["W", 5.772, 4.663, 6.5], ["W", 5.11, 7.772, 29.814], ["W", 2.632, 8.808, 29.814], ["W", 0.155, 9.845, 29.814], ["W", 4.446, 10.881, 29.814], ["W", 2.149, 0.519, 29.814], ["W", 6.44, 1.555, 29.814], ["W", 3.962, 2.591, 29.814], ["W", 1.484, 3.627, 29.814], ["W", 5.775, 4.664, 29.814], ["W", 3.297, 5.7, 29.814], ["W", 0.819, 6.736, 29.814], ["W", 5.443, 6.218, 32.057], ["W", 2.965, 7.254, 32.057], ["W", 0.487, 8.29, 32.057], ["W", 4.778, 9.327, 32.057], ["W", 2.3, 10.363, 32.057], ["W", 0.004, 0.001, 32.057], ["W", 4.294, 1.037, 32.057], ["W", 1.817, 2.073, 32.057], ["W", 6.108, 3.109, 32.057], ["W", 3.63, 4.146, 32.057], ["W", 1.152, 5.182, 32.057], ["W", 0.184, 9.876, 15.419], ["W", 2.666, 8.817, 15.466], ["W", 5.159, 7.736, 15.383], ["W", 0.832, 6.744, 15.453], ["W", 3.314, 5.7, 15.439], ["W", 5.772, 4.632, 15.409], ["W", 1.447, 3.639, 15.427], ["W", 3.913, 2.627, 15.379], ["W", 6.384, 1.518, 15.43], ["W", 2.139, 0.59, 15.424], ["W", 4.446, 10.824, 15.428], ["W", 0.499, 8.278, 13.235], ["W", 2.969, 7.259, 13.246], ["W", 5.446, 6.216, 13.223], ["W", 1.151, 5.177, 13.245], ["W", 3.619, 4.147, 13.224], ["W", 6.099, 3.113, 13.23], ["W", 1.797, 2.064, 13.213], ["W", 4.284, 1.038, 13.214], ["W", 0.0, 0.004, 13.218], ["W", 2.3, 10.354, 13.228], ["W", 4.784, 9.343, 13.221], ["W", 0.821, 6.738, 10.995], ["W", 3.294, 5.703, 10.993], ["W", 5.771, 4.662, 10.993], ["W", 1.478, 3.628, 10.987], ["W", 3.954, 2.59, 10.988], ["W", 6.433, 1.552, 10.982], ["W", 2.142, 0.517, 10.984], ["W", 4.443, 10.878, 10.985], ["W", 0.154, 9.843, 10.985], ["W", 2.634, 8.81, 10.992], ["W", 5.112, 7.772, 10.988], ["S", 0.497, 4.241, 17.646], ["S", 4.128, 4.11, 17.529], ["S", 5.812, 1.383, 17.872], ["S", 2.336, 1.249, 17.812], ["S", 4.002, 10.057, 17.78], ["S", 0.456, 9.993, 17.855], ["S", 2.253, 7.135, 17.512], ["S", 5.618, 7.297, 17.721], ["Ta", 0.59, 6.194, 19.137], ["Ta", 3.944, 6.115, 19.086], ["Ta", 5.727, 3.318, 19.361], ["Ta", 2.305, 3.338, 19.134], ["Ta", 4.065, 0.495, 19.42], ["Ta", 0.65, 0.416, 19.472], ["Ta", 2.252, 9.018, 19.197], ["Ta", 5.598, 9.037, 19.423], ["S", 0.709, 4.358, 20.778], ["S", 3.932, 4.294, 20.702], ["S", 5.729, 1.436, 21.045], ["S", 2.325, 1.598, 20.836], ["S", 3.791, 9.941, 20.913], ["S", 0.651, 9.808, 21.029], ["S", 2.337, 7.082, 20.686], ["S", 5.629, 6.948, 20.746], ["W", 4.31, 1.045, 23.105], ["W", 1.869, 2.038, 23.174], ["W", 6.144, 3.119, 23.092], ["W", 3.662, 4.177, 23.139], ["W", 1.155, 5.126, 23.129], ["W", 5.436, 6.29, 23.134], ["W", 2.913, 7.218, 23.127], ["W", 0.442, 8.327, 23.179], ["W", 4.744, 9.339, 23.13], ["W", 2.301, 10.332, 23.149], ["W", 0.025, 0.001, 23.118], ["W", 4.448, 10.877, 25.312], ["W", 2.156, 0.517, 25.335], ["W", 6.448, 1.561, 25.312], ["W", 3.978, 2.58, 25.323], ["W", 1.494, 3.644, 25.336], ["W", 5.779, 4.655, 25.33], ["W", 3.297, 5.704, 25.339], ["W", 0.812, 6.737, 25.344], ["W", 5.094, 7.764, 25.345], ["W", 2.627, 8.813, 25.328], ["W", 0.148, 9.846, 25.333], ["W", 4.775, 9.328, 27.57], ["W", 2.3, 10.361, 27.565], ["W", 0.004, 0.004, 27.564], ["W", 4.299, 1.039, 27.562], ["W", 1.822, 2.073, 27.569], ["W", 6.112, 3.111, 27.565], ["W", 3.632, 4.145, 27.572], ["W", 1.152, 5.179, 27.572], ["W", 5.439, 6.217, 27.573], ["W", 2.961, 7.251, 27.575], ["W", 0.483, 8.29, 27.569]]}, "run_times": ["r²SCAN+rVV10 relaxation of a bulk crystal, in our DFT code (1 atoms): 11 s on 16 vCPUs (AMD EPYC).", "r²SCAN+rVV10 relaxation of a bulk crystal, in our DFT code (6 atoms): 19 s on 8 vCPUs (AMD EPYC).", "r²SCAN+rVV10 relaxation of the bulk crystals on their common plane lattice, in our DFT code (6 atoms): 105 s on 16 vCPUs (AMD EPYC).", "search for the stack's forms with the learned potentials PET-MAD-XS and PET-MAD, 2 runs (134 atoms): 445 to 1,733 s each on 16 vCPUs (AMD EPYC).", "r²SCAN+rVV10 relaxation of the stack, in our DFT code, 4 runs (133 to 134 atoms): 35 to 50 s each on one H200.", "r²SCAN+rVV10 single point of a strained bulk crystal, in our DFT code (1 atoms): 44 s on 16 vCPUs (AMD EPYC).", "r²SCAN+rVV10 single point, in our DFT code, 3 runs (55 to 134 atoms): 29 to 62 s each on one H200.", "r²SCAN+rVV10 relaxation of one of the parted halves, in our DFT code, 2 runs (55 to 79 atoms): 14 to 17 s each on one H200.", "rev-vdW-DF2 relaxation of a bulk crystal, in our DFT code (1 atoms): 10 s on 16 vCPUs (AMD EPYC).", "rev-vdW-DF2 single point, in our DFT code, 3 runs (55 to 134 atoms): 17 to 38 s each on one H200.", "vdW-DF-cx relaxation of a bulk crystal, in our DFT code (1 atoms): 10 s on 16 vCPUs (AMD EPYC).", "vdW-DF-cx single point, in our DFT code, 3 runs (55 to 134 atoms): 17 to 41 s each on one H200.", "r²SCAN transmission in our DFT code, 2 runs (244 atoms): 95 to 669 s each on one H200.", "PBEsol transmission in our DFT code, 2 runs (244 atoms): 79 to 622 s each on one H200.", "LAK transmission in our DFT code, 2 runs (244 atoms): 147 to 664 s each on one H200.", "PBEsol+SOC transmission in our DFT code, 2 runs (244 atoms): 425 to 3,762 s each on one H200."]}